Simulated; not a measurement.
{"formula": "TaAl10", "space_group": "Fd-3m", "property": "relaxed structure and formation energy", "method": {"name": "r²SCAN", "program": "dft", "known_error": "On alloys and other crystals with few anions or none in our tests, it missed measured formation enthalpies by 0.05 eV per atom and volumes by 1.5% on average. Its competing phases and elements may have used any of our builds. Put on one zero, their energies agreed within 0.13 meV per atom in nine of ten, but about one magnetic run in fifty ended in another state."}, "notes": ["A learned potential took the relaxation's first steps, and DFT finished it. No distortion of lower symmetry was looked for, except any that an order of spins or orbitals brings, so the crystal may be unstable against one.", "The values with spin–orbit coupling rest on a further run, with no atom moved. All the others leave it out.", "The hull is built from a list of measured and predicted phases of these elements, in the same method. Most of those were relaxed by a learned potential and then loosely by DFT, which in a few left the potential's cell as it was.", "In our tests the cohesive energies of 22 transition metals missed by 0.4 eV per atom on average, and a compound carries its elements' errors in proportion.", "The states at the Fermi level are averaged over about 0.1 eV.", "A label such as Al1 counts that element's sites, in the structure's order.", "The formation energy is relative to bcc Ta and fcc Al.", "Our list of phases has no other structure of this formula, so none was compared."], "values": {"formation_energy_eV_per_atom": -0.071, "energy_above_hull_meV_per_atom": 63, "cohesive_energy_eV_per_atom": 4.06, "band_gap_eV": 0.0, "states_at_fermi_level_per_eV_per_atom": 0.37, "unenhanced_sommerfeld_coefficient_mJ_per_K2_per_mol_of_atoms": 0.87, "density_g_per_cm3": 3.85, "volume_Å3_per_atom": 17.67, "magnetic_order": "none", "formation_energy_with_spin_orbit_eV_per_atom": -0.07, "band_gap_with_spin_orbit_eV": 0.0, "states_at_fermi_level_with_spin_orbit_per_eV_per_atom": 0.37, "dimensions_of_bonding": 3, "is_polar": false, "nearest_neighbours_Å": {"Ta–Al": 2.59, "Al–Al": 2.66}, "neighbours": {"Ta": "12 Al (6 at 2.59 and 6 at 2.90 Å) [icosahedron]", "Al1": "12 Al at 3.08 Å", "Al2": "2 Ta at 2.59 Å and 10 Al (2 at 2.71, 4 at 2.89 and 4 at 2.93 Å)", "Al3": "10 Al at 2.66 to 3.08 Å and 1 Ta at 2.90 Å"}, "lowest_mixture_of_other_formulas": [{"formula": "Al", "share_of_atoms": 0.636}, {"formula": "TaAl3", "space_group": "I4/mmm", "share_of_atoms": 0.364, "formation_energy_eV_per_atom": -0.369, "structure_is_from": "the Materials Project"}], "energy_above_that_mixture_meV_per_atom": 63}, "structure": {"origin_choice": 2, "cell": {"a": 14.596}, "sites": [["Ta", "16c", 0, 0, 0], ["Al", "16d", 0.5, 0.5, 0.5], ["Al", "48f", 0.2672, 0.125, 0.125], ["Al", "96g", 0.0605, 0.0605, 0.821]], "relaxed_in": "r²SCAN", "before_relaxation": {"source": "a guess, made by putting other elements into another crystal's structure, and relaxing or resizing it with learned potentials", "space_group": "Fd-3m", "origin_choice": 2, "cell": {"a": 14.614}, "sites": [["Ta", "16c", 0, 0, 0], ["Al", "16d", 0.5, 0.5, 0.5], ["Al", "48f", 0.2672, 0.125, 0.125], ["Al", "96g", 0.0606, 0.0606, 0.821]]}}, "notes_on_the_results": {"notes": ["The relaxed crystal is itself among the listed phases, one built by analogy with a form of VAl₁₀.", "No moments survive from a start with parallel spins."]}, "run_times": {"relaxation_and_ground_state": ["The learned potential PET-MAD, first guess at the structure, which DFT may not use (44 atoms): 11 s on 4 vCPUs (Intel Xeon).", "r²SCAN single point (44 atoms, 16 k-points, spin-polarised): 27 s on 4 vCPUs (Intel Xeon).", "r²SCAN single point, 2 runs (44 atoms, 4×4×4 k-mesh, light settings): 8 s and 22 s (spin-polarised) on 16 vCPUs (Intel Xeon).", "r²SCAN relaxation, 2 runs (44 atoms): 7 s (5×5×5 k-mesh, 3 steps) and 14 s (4×4×4 k-mesh, 5 steps) on 16 vCPUs.", "r²SCAN single point with band energies (44 atoms, 4×4×4 k-mesh, bands at 32 k-points): 18 s on 16 vCPUs (Intel Xeon).", "r²SCAN single point with density of states (44 atoms, 3×3×3 k-mesh, 6×6×6 k-mesh for the density of states): 11 s on 16 vCPUs (Intel Xeon).", "r²SCAN+SOC single point with density of states (44 atoms, 3×3×3 k-mesh, 6×6×6 k-mesh for the density of states): 24 s on 16 vCPUs (Intel Xeon).", "Together these used 30 vCPU-minutes."]}}